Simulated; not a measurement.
{"formula": "Pd2PtSn", "space_group": "P4/mmm", "property": "relaxed structure and formation energy", "method": {"name": "r²SCAN", "program": "our DFT code", "known_error": "On alloys and other crystals with few anions or none in our tests, it missed measured formation enthalpies by 0.05 eV per atom and volumes by 1.5% on average. Its competing phases and elements may have used one too. Put on one zero, their energies agreed within 0.13 meV per atom in nine of ten, but about one magnetic run in fifty ended in another state."}, "notes": ["A learned potential took the relaxation's first steps, and DFT finished it. No distortion of lower symmetry was looked for, except any that an order of spins or orbitals brings, so the crystal may be unstable against one.", "The values with spin–orbit coupling rest on a further run, with no atom moved. All the others leave it out. In our tests on six compounds, our DFT code and VASP differed by 0.01 eV per atom on average in the coupling's effect on the formation energy.", "The hull is built from a list of measured and predicted phases of these elements, in the same method. Most of those were relaxed by a learned potential and then loosely by DFT, which in a few left the potential's cell as it was.", "In our tests the cohesive energies of 22 transition metals missed by 0.4 eV per atom on average, and a compound carries its elements' errors in proportion.", "The states at the Fermi level are averaged over about 0.1 eV.", "Our list of phases has no other structure of this formula, so none was compared.", "r²SCAN puts grey tin, the reference for Sn, about 0.1 eV per atom too far below white tin, the metal (against the real difference in Mehl et al., arXiv:2010.07168). So a metal's formation energy can be about 0.1 eV too high for each Sn atom, as our fit to measured intermetallics also finds, with a wide scatter. That changes its energy above the hull only where elemental Sn is a competing phase."], "values": {"formation_energy_eV_per_atom": -0.481, "energy_above_hull_meV_per_atom": 0, "cohesive_energy_eV_per_atom": 4.77, "band_gap_eV": 0.0, "states_at_fermi_level_per_eV_per_atom": 0.2, "unenhanced_sommerfeld_coefficient_mJ_per_K2_per_mol_of_atoms": 0.46, "density_g_per_cm3": 13.58, "volume_Å3_per_atom": 16.1, "magnetic_order": "none", "formation_energy_with_spin_orbit_eV_per_atom": -0.461, "band_gap_with_spin_orbit_eV": 0.0, "states_at_fermi_level_with_spin_orbit_per_eV_per_atom": 0.23, "dimensions_of_bonding": 3, "is_polar": false, "nearest_neighbours_Å": {"Pd–Pd": 2.82, "Pt–Sn": 2.82}, "neighbours": {"Pd": "4 Pd at 2.82 Å, 4 Pt at 2.84 Å and 4 Sn at 2.84 Å [cuboctahedron]", "Pt": "4 Sn at 2.82 Å and 8 Pd at 2.84 Å [cuboctahedron]", "Sn": "4 Pt at 2.82 Å and 8 Pd at 2.84 Å [cuboctahedron]"}, "shortest_distances_of_other_pairs_Å": {"Pt–Pt": 3.99, "Sn–Sn": 3.99}, "lowest_mixture_of_other_formulas": [{"formula": "Pd5PtSn2", "space_group": "Pbam", "share_of_atoms": 0.5, "formation_energy_eV_per_atom": -0.492, "structure_is_from": "Alexandria"}, {"formula": "Pd3Pt3Sn2", "space_group": "Pmmm", "share_of_atoms": 0.5, "formation_energy_eV_per_atom": -0.464, "structure_is_from": "the Materials Project"}], "energy_above_that_mixture_meV_per_atom": -3}, "structure": {"cell": {"a": 3.991, "c": 4.043}, "sites": [["Pd", "2e", 0, 0.5, 0.5], ["Pt", "1a", 0, 0, 0], ["Sn", "1c", 0.5, 0.5, 0]], "relaxed_in": "r²SCAN", "before_relaxation": {"source": "a calculated one from the Alexandria database", "space_group": "P4/mmm", "cell": {"a": 4.036, "c": 4.059}, "sites": [["Pd", "2e", 0, 0.5, 0.5], ["Pt", "1a", 0, 0, 0], ["Sn", "1c", 0.5, 0.5, 0]]}}, "notes_on_the_results": {"notes": ["The formation energy is relative to fcc Pd (ferromagnetic in r²SCAN, unlike the real metal; the moments lower it by about 10 meV per atom), fcc Pt and grey Sn.", "The relaxed crystal is itself among the listed phases, one from Alexandria.", "No lower state came from starting with parallel spins.", "It has no gap, as the valence and conduction bands overlap, by at least 0.50 eV.", "With spin–orbit coupling it has no gap, as the valence and conduction bands overlap by at least 0.35 eV. Without it there is none, as they overlap by at least 0.50 eV. The two overlaps come from different k-points, so a change in them needn't all be the coupling's."]}, "run_times": {"relaxation_and_ground_state": ["The learned potential PET-MAD, first guess at the structure, which DFT may not use (4 atoms): 12 s on 4 vCPUs (Intel Xeon).", "Our DFT code, r²SCAN single point, 4 runs (4 atoms): from 8 s (128 k-points, spin-polarised) to 9 s (490 k-points, spin-polarised, light settings) on 4 vCPUs (AMD EPYC), summing to 33 s.", "Our DFT code, r²SCAN relaxation (4 atoms, 588 k-points, 6 steps): 12 s on 4 vCPUs (AMD EPYC).", "Our DFT code, r²SCAN relaxation (4 atoms, 3,168 k-points, 4 steps): 10 s on 16 vCPUs (AMD EPYC).", "Our DFT code, r²SCAN single point with band energies, 3 runs (4 atoms, 686 k-points): from 8 s (bands at 37 k-points) to 17 s (bands at 292 k-points) on 4 vCPUs (AMD EPYC), summing to 35 s.", "Our DFT code, r²SCAN single point with band energies (4 atoms, 686 k-points, bands at 959 k-points): 13 s on 16 vCPUs (AMD EPYC).", "Our DFT code, r²SCAN single point with density of states (4 atoms, 2,000 k-points): 15 s on 4 vCPUs (AMD EPYC).", "Our DFT code, r²SCAN+SOC single point with density of states (4 atoms, 2,000 k-points): 12 s on 16 vCPUs (AMD EPYC).", "Our DFT code, r²SCAN+SOC single point with band energies (4 atoms, 2,000 k-points, bands at 14 k-points): 17 s on 16 vCPUs (AMD EPYC).", "Together these used 21 vCPU-minutes."]}}